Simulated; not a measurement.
{"formula": "YMn8Fe4", "space_group": "Cm", "property": "Raman spectrum", "method": {"name": "harmonic modes at Γ, from force constants by displacements in r²SCAN", "program": "The DFT code, with our own scripts for the modes and their symmetries", "known_error": "In our tests on 8 metals, half of 23 measured Raman lines were met within 2.1%, but three were 13 to 15% off."}, "notes": ["The lines' areas aren't calculated.", "Scattering by magnons is left out.", "The k-points can move a metal's low modes far: in our tests a denser mesh raised one by half in one metal, and made a large imaginary one real in another.", "The remaining notes are on the crystal's structure and ground state.", "r²SCAN puts the magnetic metals Cr, Fe and Co too low in energy beside many of their compounds, so one that has been made can seem unstable, most of all where that element is among its competing phases.", "r²SCAN can give a metal moments that are too large, or that the real one lacks, and can choose the wrong order.", "r²SCAN's large moments on Mn made several metals' volumes over 5% too large in our tests."], "caution": "Some of these results are doubtful; see the notes after them.", "values": {"lines_allowed_by_symmetry": 36, "strongest_line_cm-1": null, "strongest_line_percent_of_area": null, "strongest_line_efficiency_1e-9_per_cm_per_sr": null, "total_efficiency_1e-9_per_cm_per_sr": null, "lines": [{"frequency_cm-1": 118, "symmetry": "A″", "kinetic_energy_and_motion": "Fe 90%"}, {"frequency_cm-1": 119, "symmetry": "A′", "kinetic_energy_and_motion": "Y 59%, Mn 24%, Fe 17%"}, {"frequency_cm-1": 124, "symmetry": "A″", "kinetic_energy_and_motion": "Mn 95%"}, {"frequency_cm-1": 124, "symmetry": "A′", "kinetic_energy_and_motion": "Y 59%, Mn 23%, Fe 17%"}, {"frequency_cm-1": 133, "symmetry": "A′", "kinetic_energy_and_motion": "Mn 98%"}, {"frequency_cm-1": 134, "symmetry": "A″", "kinetic_energy_and_motion": "Mn 52%, Fe 26%, Y 21%"}, {"frequency_cm-1": 140, "symmetry": "A″", "kinetic_energy_and_motion": "Mn 63%, Fe 23%"}, {"frequency_cm-1": 149, "symmetry": "A″", "kinetic_energy_and_motion": "Mn 89%"}, {"frequency_cm-1": 160, "symmetry": "A′", "kinetic_energy_and_motion": "Mn 77%, Fe 16%"}, {"frequency_cm-1": 163, "symmetry": "A″", "kinetic_energy_and_motion": "Mn 46%, Fe 30%, Y 24%"}, {"frequency_cm-1": 164, "symmetry": "A′", "kinetic_energy_and_motion": "Mn 73%, Fe 21%"}, {"frequency_cm-1": 167, "symmetry": "A′", "kinetic_energy_and_motion": "Mn 67%, Y 19%"}, {"frequency_cm-1": 171, "symmetry": "A′", "kinetic_energy_and_motion": "Mn 87%"}, {"frequency_cm-1": 178, "symmetry": "A′", "kinetic_energy_and_motion": "Mn 81%"}, {"frequency_cm-1": 181, "symmetry": "A″", "kinetic_energy_and_motion": "Fe 52%, Mn 40%"}, {"frequency_cm-1": 184, "symmetry": "A′", "kinetic_energy_and_motion": "Mn 97%"}, {"frequency_cm-1": 186, "symmetry": "A″", "kinetic_energy_and_motion": "Mn 51%, Fe 42%"}, {"frequency_cm-1": 188, "symmetry": "A′", "kinetic_energy_and_motion": "Mn 80%"}, {"frequency_cm-1": 192, "symmetry": "A′", "kinetic_energy_and_motion": "Mn 54%, Fe 44%"}, {"frequency_cm-1": 198, "symmetry": "A′", "kinetic_energy_and_motion": "Mn 74%, Fe 22%"}, {"frequency_cm-1": 204, "symmetry": "A′", "kinetic_energy_and_motion": "Mn 58%, Fe 42%"}, {"frequency_cm-1": 207, "symmetry": "A′", "kinetic_energy_and_motion": "Mn 61%, Fe 39%"}, {"frequency_cm-1": 215, "symmetry": "A″", "kinetic_energy_and_motion": "Mn 80%, Fe 20%"}, {"frequency_cm-1": 219, "symmetry": "A″", "kinetic_energy_and_motion": "Fe 72%, Mn 28%"}, {"frequency_cm-1": 221, "symmetry": "A′", "kinetic_energy_and_motion": "Mn 95%"}, {"frequency_cm-1": 223, "symmetry": "A′", "kinetic_energy_and_motion": "Mn 98%"}, {"frequency_cm-1": 227, "symmetry": "A′", "kinetic_energy_and_motion": "Mn 95%"}, {"frequency_cm-1": 229, "symmetry": "A″", "kinetic_energy_and_motion": "Fe 80%, Mn 17%"}, {"frequency_cm-1": 229, "symmetry": "A″", "kinetic_energy_and_motion": "Mn 80%, Fe 18%"}, {"frequency_cm-1": 239, "symmetry": "A′", "kinetic_energy_and_motion": "Mn 91%"}, {"frequency_cm-1": 250, "symmetry": "A″", "kinetic_energy_and_motion": "Fe 53%, Mn 41%"}, {"frequency_cm-1": 254, "symmetry": "A′", "kinetic_energy_and_motion": "Fe 58%, Mn 42%"}, {"frequency_cm-1": 256, "symmetry": "A″", "kinetic_energy_and_motion": "Fe 49%, Mn 49%"}, {"frequency_cm-1": 265, "symmetry": "A′", "kinetic_energy_and_motion": "Fe 58%, Mn 42%"}, {"frequency_cm-1": 305, "symmetry": "A′", "kinetic_energy_and_motion": "Fe 65%, Mn 35%"}, {"frequency_cm-1": 307, "symmetry": "A′", "kinetic_energy_and_motion": "Fe 71%, Mn 29%"}], "optical_modes_by_where_symmetry_allows_them": {"Raman and infrared": "22A′ + 14A″"}}, "structure": {"cell": {"a": 12.396, "b": 4.834, "c": 8.734, "beta": 134.78}, "sites": [["Y", "2a", 0, 0, 0], ["Mn", "2a", 0.0006, 0, 0.6451], ["Mn", "2a", 0.0126, 0, 0.3712], ["Mn", "2a", 0.2847, 0, 0.7947], ["Mn", "2a", 0.3554, 0, 0.3706], ["Mn", "2a", 0.507, 0, 0.8043], ["Mn", "2a", 0.5086, 0, 0.2376], ["Mn", "2a", 0.6392, 0, 0.654], ["Mn", "2a", 0.7244, 0, 0.2389], ["Fe", "4b", 0.2546, 0.2443, 0.0152], ["Fe", "4b", 0.2612, 0.2508, 0.5286]], "relaxed_in": "r²SCAN", "starting_structure": "a calculated one from the Materials Project"}, "ground_state": {"method": "r²SCAN", "program": "dft", "energy_above_hull_meV_per_atom": 66, "magnetic_order": "ferrimagnetic"}, "notes_on_the_results": {"notes": ["In r²SCAN the crystal has no gap, so any laser would be in resonance.", "A separate calculation of its harmonic spectrum, by frozen waves, found no imaginary mode at its own wavevectors.", "The remaining notes are on the crystal's structure and ground state.", "The crystal's relaxation began in space group I4/mmm with 13 atoms in the primitive cell, and didn't keep that symmetry."]}, "run_times": {"this_property": ["r²SCAN finite-difference Γ-point phonons with their ground state (13 atoms, 500 k-points, spin-polarised): 92 min on 16 vCPUs (AMD EPYC)."]}}